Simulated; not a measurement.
{"formula": "TeO2", "space_group": "P-1", "property": "Seebeck coefficient against doping and temperature", "of": {"carriers": "holes"}, "method": {"name": "Boltzmann equation at a constant relaxation time, on HSE06's bands with spin–orbit coupling, as our own script fitted them to its levels and r²SCAN's", "program": "The DFT code and BoltzTraP2 26.3.1", "known_error": "In our only tests with gaps over 1 eV in r²SCAN, on three oxides and TiCoSb, whose gaps reach 2.2 eV, it fell short of all 14 measured coefficients, typically by a third."}, "notes": ["BoltzTraP2 interpolated the bands from 435 k-points that symmetry leaves distinct, and misses further points near the edges by about 1 meV.", "Each mass is that of one parabolic band with as many holes and the same conductivity or Seebeck coefficient.", "The values without an axis are for grains of all orientations side by side. In so low a symmetry the axes are the conductivity's principal ones, which are found anew at each doping and temperature.", "While one sign of carrier conducts, the coefficient depends on how the relaxation time changes with energy, and not on its length. The second set of values has scattering in proportion to the density of states, which in doped crystals missed measurements by more, nearly always falling short, and sometimes had the wrong sign.", "The highest power factor is sought among the dopings of 10¹⁷ to 10²¹ per cm³ that give the coefficient the carriers' own sign, and leave the Fermi level within 0.5 eV of the gap.", "Doping only moves the Fermi level in the static crystal's bands, which is crude at 10²¹ per cm³. Phonon drag and polarons are left out, and whether the crystal can be so doped or so heated isn't calculated.", "The remaining notes are on the crystal's structure and ground state.", "The gap in r²SCAN is typically 20 to 30% too narrow, by our tests."], "caution": "The crystal's structure or ground state is in some doubt; see the notes after the results.", "structure": {"cell": {"a": 5.794, "b": 7.071, "c": 7.866, "alpha": 73.79, "beta": 93.96, "gamma": 69.18}, "sites": [["Te", "2i", 0.0424, 0.4615, 0.2504], ["Te", "2i", 0.2472, 0.8218, 0.9763], ["Te", "2i", 0.3876, 0.8699, 0.4121], ["O", "2i", -0.0259, 0.8538, 0.1124], ["O", "2i", 0.0949, 0.1718, 0.2648], ["O", "2i", 0.2548, 0.497, 0.0793], ["O", "2i", 0.282, 0.4056, 0.4534], ["O", "2i", 0.3924, 0.9833, 0.6323], ["O", "2i", 0.4647, 0.8177, 0.1709]], "relaxed_in": "r²SCAN", "starting_structure": "a calculated one from the Open Quantum Materials Database"}, "values": {"net_doping_per_cm3": [1e+18, 1e+19, 1e+20, 1e+21], "seebeck_coefficient_microvolt_per_K": {"300 K": [706, 507, 309, 119], "600 K": [758, 559, 361, 160], "900 K": [777, 579, 380, 177]}, "seebeck_coefficient_with_scattering_by_density_of_states_microvolt_per_K": {"300 K": [679, 481, 283, 93], "600 K": [745, 547, 349, 157], "900 K": [780, 582, 384, 188]}, "seebeck_coefficient_by_axis_microvolt_per_K": {"best conducting": {"300 K": [701, 502, 305, 118], "600 K": [756, 558, 359, 159], "900 K": [775, 577, 378, 175]}, "second": {"300 K": [716, 517, 318, 123], "600 K": [764, 566, 367, 165], "900 K": [783, 584, 386, 182]}, "third": {"300 K": [701, 503, 304, 109], "600 K": [748, 550, 351, 150], "900 K": [772, 573, 374, 172]}}, "conductivity_over_relaxation_time_1e18_per_ohm_m_s": {"300 K": [0.0089, 0.089, 0.89, 8.7], "600 K": [0.0079, 0.079, 0.79, 7.4], "900 K": [0.0068, 0.068, 0.68, 6.3]}, "conductivity_over_relaxation_time_by_axis_1e18_per_ohm_m_s": {"best conducting": {"300 K": [0.014, 0.14, 1.4, 14], "600 K": [0.013, 0.13, 1.3, 12], "900 K": [0.011, 0.11, 1.1, 10]}, "second": {"300 K": [0.0086, 0.086, 0.87, 8.7], "600 K": [0.0083, 0.083, 0.82, 7.8], "900 K": [0.0073, 0.073, 0.72, 6.8]}, "third": {"300 K": [0.0035, 0.035, 0.35, 3.3], "600 K": [0.003, 0.03, 0.29, 2.7], "900 K": [0.0024, 0.024, 0.24, 2.2]}}, "fermi_level_below_the_valence_band_top_eV": {"300 K": [-0.15, -0.09, -0.03, 0.05], "600 K": [-0.35, -0.24, -0.11, 0.03], "900 K": [-0.57, -0.39, -0.21, -0.01]}, "conductivity_mass_in_electron_masses": {"300 K": [3.2, 3.2, 3.2, 3.2], "600 K": [3.5, 3.5, 3.6, 3.8], "900 K": [4.1, 4.1, 4.2, 4.5]}, "seebeck_mass_in_electron_masses": {"300 K": [5.2, 5.2, 5.1, 4.4], "600 K": [3.9, 3.9, 3.8, 3.4], "900 K": [3.0, 3.0, 3.0, 2.6]}, "highest_power_factor_over_relaxation_time_1e10_W_per_m_K2_s": {"300 K": 13, "600 K": 20, "900 K": 20}, "doping_at_that_power_factor_per_cm3": {"300 K": 6e+20, "600 K": 7e+20, "900 K": 8e+20}, "seebeck_coefficient_at_that_power_factor_microvolt_per_K": {"300 K": 164, "600 K": 187, "900 K": 195}, "gap_of_these_bands_eV": 3.76}, "ground_state": {"method": "r²SCAN", "program": "dft", "energy_above_hull_meV_per_atom": 27, "magnetic_order": "none"}, "notes_on_the_results": {"notes": ["The bands are r²SCAN's, corrected by a fit to HSE06's own levels at 40 k-points. Near the edges the fit misses a point that is left out of it by about 2 meV, on average.", "The bands have a gap of 3.76 eV, against a gap of 3.07 eV in r²SCAN with spin–orbit coupling.", "Within 0.3 eV of their top, the valence bands have maxima at the zone-boundary point k = (0.5, 0.5, 0.5) (one valley). Here k is in the reciprocal axes of the conventional cell. Valleys with a barrier of under 15 meV between them count as one.", "The remaining notes are on the crystal's structure and ground state.", "The crystal's relaxation moved far from the starting structure.", "The crystal lies 27 meV per atom above another structure of this formula, a measured one (COD 1520934) in space group P2_12_12_1, whose strongest bonds, judged by their lengths, form a three-dimensional network.", "Another structure of this formula, a measured one (COD 1530871) in space group P4_32_12, whose strongest bonds, judged by their lengths, form a three-dimensional network, lies 26 meV per atom below the crystal."]}, "run_times": {"this_property": ["r²SCAN+SOC single point with band energies, 9 runs (18 atoms, 36 k-points): from 21 s (bands at 24 k-points) to 81 s (bands at 76 k-points) on 16 vCPUs, summing to 7.5 min.", "Gaussian-process model of a hybrid's correction to the bands, 3 runs: 2 s each on 4 vCPUs (AMD EPYC), summing to 6 s.", "HSE06+SOC single point with band energies, 3 runs (18 atoms, 18 k-points, light settings): from 1.7 min (bands at 12 k-points) to 2.5 min (bands at 9 k-points) on 32 vCPUs (Intel Xeon), summing to 6.5 min.", "BoltzTraP2, band interpolation and Boltzmann transport (18 atoms, 9 bands, 435 irreducible k-points): 8 s on 4 vCPUs (AMD EPYC).", "BoltzTraP2, band interpolation and search for valleys (18 atoms, 9 bands, 435 irreducible k-points): 4 s on 4 vCPUs (AMD EPYC).", "Together these used 5.5 vCPU-hours."]}}